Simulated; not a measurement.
{"formula": "Cs3Li2Br3Cl2", "space_group": "I4/mmm", "property": "band gap", "method": {"name": "HSE06, without phonons or spin–orbit coupling, but for the values that name the coupling", "program": "dft"}, "notes": ["The change that spin–orbit coupling makes to the gap is from HSE06 made self-consistent with it.", "Coordinates of k are in the reciprocal axes of the conventional cell."], "values": {"band_gap_eV": 5.75, "gap_type": "direct", "valence_top_at": "Γ", "conduction_bottom_at": "Γ", "least_direct_gap_eV": 5.75, "band_gap_with_spin_orbit_eV": 5.56, "least_direct_gap_with_spin_orbit_eV": 5.56}, "structure": {"cell": {"a": 4.998, "c": 26.734}, "sites": [["Cs", "2a", 0, 0, 0], ["Cs", "4e", 0, 0, 0.3592], ["Li", "4e", 0, 0, 0.2246], ["Br", "2b", 0, 0, 0.5], ["Br", "4e", 0, 0, 0.1313], ["Cl", "4d", 0, 0.5, 0.25]], "relaxed_in": "r²SCAN+rVV10", "starting_structure": "a calculated one from the Alexandria database"}, "ground_state": {"method": "r²SCAN+rVV10", "program": "dft", "energy_above_hull_meV_per_atom": 36, "band_gap_eV": 5.1, "magnetic_order": "none"}, "notes_on_the_results": {"notes": ["The valence bands are as high at the zone-boundary point k = (0, 0, 1), to within 0.01 eV."], "on_the_method": {"known_error": "In our tests on ten ionic halides to which it gave 4 to 6 eV, HSE06 was 1.1 to 2.6 eV narrower than the measured band gap."}}, "run_times": {"this_property": ["HSE06 single point with band energies (10 atoms, 25 k-points, bands at 4 k-points): 20 s on 16 vCPUs (Intel Xeon).", "r²SCAN+SOC single point with band energies (10 atoms, 25 k-points, with a search for the band edges over many further k-points): 16 s on 16 vCPUs (Intel Xeon).", "HSE06+SOC single point with band energies (10 atoms, 25 k-points, bands at 1 k-point): 54 s on 16 vCPUs (Intel Xeon).", "r²SCAN single point, 2 runs (10 atoms): 6 s (25 k-points) and 17 s (128 k-points) on 4 vCPUs (Intel Xeon).", "r²SCAN single point with band energies, 6 runs (10 atoms, 25 k-points): from 6 s to 12 s (both of those: bands at 6 k-points) on 4 vCPUs (Intel Xeon), summing to 47 s.", "Together these used 29 vCPU-minutes."]}}